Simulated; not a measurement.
{"formula": "Pa", "space_group": "Fm-3m", "property": "orbital make-up of the electronic states", "method": {"name": "r²SCAN, with Löwdin's projections of the states", "program": "our DFT code", "known_error": "In our tests on 61 crystals, our DFT code and VASP agreed within 0.05 eV on a centre and 1 point on a share nine times in ten, but another choice of orbitals often changes a share by 10 to 60% of itself, and typically moves a centre by 0.1 eV, or by 0.3 for an early metal's d and 0.7 for a metal's p."}, "notes": ["Our DFT code projects the states on free atoms' orbitals, made orthogonal by Löwdin's method, and our own script averages over energy, so counts and shares are approximate.", "A shell's centre is the mean energy of the middle 80% of its filled states, over all its element's atoms, and its marks are the means around their 10% and 90% points. Its count includes its share of the bonds, so a formally empty shell has one too.", "Energies are from the Fermi level, and states are counted down to −12 eV, or −17 for Pa 6d. A shell may have gaps between its marks, so its centre is a mean and needn't be a level. Weight in a distant band can pull a mark far out, and the centre too.", "In reality the 5f states of Pa are much changed by spin–orbit coupling and by correlation, which are left out, so their figures are only a rough guide.", "Densities of states are of both spins, and are converged to about 5%, except beside narrow peaks and in dips. Those at the Fermi level are averaged over about 0.1 eV, so beside a steep edge they take in its tail.", "The rest of the states lies in shells that aren't named, such as most elements' outer s, or in no orbital, as between the atoms. Most metals' empty p shells aren't projected on, so their neighbours' counts and shares take in part of that weight.", "The d shell of Pa is wide enough to take in part of the neighbours' states, so its weight in the filled states and at the Fermi level can be too high.", "The remaining notes are on the crystal's structure and ground state.", "A real form can lie above another if it is made at high pressure or temperature. DFT can also misrank two forms, as r²SCAN puts rutile above anatase, and hcp Co above bcc.", "DFT can miss strong correlation in the 5f bands of protactinium, so the real states at the Fermi level may be quite different."], "caution": "The crystal's structure or ground state is in some doubt; see the notes after the results.", "structure": {"cell": {"a": 4.649}, "sites": [["Pa", "4a", 0, 0, 0]], "relaxed_in": "r²SCAN", "starting_structure": "a calculated one from the Materials Project"}, "values": {"filled_shells": {"Pa 6d": {"electrons_per_atom": 2.7, "centre_eV": -2.19, "lower_mark_eV": -3.4, "upper_mark_eV": -0.7}, "Pa 5f": {"electrons_per_atom": 1.7, "centre_eV": -1.08, "lower_mark_eV": -2.5, "upper_mark_eV": -0.2}}, "states_at_the_fermi_level_per_eV_per_atom": 1.51, "mean_states_per_eV_per_atom_in_ranges_from_the_fermi_level": {"−1.5 to 0 eV": 1.42, "−0.3 to 0 eV": 1.53, "0 to 0.3 eV": 1.63, "0 to 1.5 eV": 5.09}, "shares_at_the_fermi_level_percent": {"Pa 5f": 73, "Pa 6d": 20, "the rest": 7}, "states_at_the_fermi_level_per_eV_per_atom_of_its_element": {"Pa 6d": 0.3, "Pa 5f": 1.11}}, "ground_state": {"method": "r²SCAN", "program": "our DFT code", "energy_above_hull_meV_per_atom": 32, "magnetic_order": "none"}, "notes_on_the_results": {"notes": ["Within 1.5 eV of the Fermi level the density of states, per eV and atom and averaged over about 0.1 eV, is highest (8.34) at +0.80 eV. It stays above half of that from +0.58 to +1.48 eV. Within 1.5 eV of the Fermi level it is lowest (1.17) at −0.95 eV.", "The remaining notes are on the crystal's structure and ground state.", "Another structure of this formula, a measured one (COD 2310022) in space group I4/mmm, lies 30 meV per atom below the crystal."]}, "run_times": {"this_property": ["Our DFT code, r²SCAN single point with density of states (1 atom, 13×13×13 k-mesh, 24×24×24 k-mesh for the density of states): 5 s on 4 vCPUs (AMD EPYC)."]}}